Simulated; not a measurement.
{"formula": "Na3Sr3GaAs4", "space_group": "P6_3mc", "property": "effective masses", "method": {"name": "r²SCAN+rVV10 without spin–orbit coupling or phonons, as the bare bands' conductivity masses, averaged over each edge's carriers at 300 K", "program": "The DFT code and BoltzTraP2 26.3.1", "known_error": "In our tests against HSE06 with spin–orbit coupling, r²SCAN's mean masses were 8% off for the electrons of 12 semiconductors and 13% off for the holes of nine, which were mostly too light."}, "notes": ["A carrier's mass is the harmonic mean over directions.", "The distance to the next band is the least at one k-point, among the states within 0.1 eV of the edge."], "caution": "The crystal's structure or ground state is in some doubt; see the notes after the results.", "values": {"electron_mass_mₑ": 0.23, "electron_masses_by_direction_mₑ": {"in the ab plane": 0.21, "along c": 0.25}, "electron_density_of_states_mass_mₑ": 0.21, "effective_density_of_conduction_states_at_300_K_per_cm3": 2.4e+18, "conduction_bottom_at": "Γ", "distance_to_the_next_conduction_band_eV": 0.93, "hole_mass_mₑ": 0.51, "hole_masses_by_direction_mₑ": {"in the ab plane": 1.2, "along c": 0.24}, "hole_density_of_states_mass_mₑ": 0.63, "effective_density_of_valence_states_at_300_K_per_cm3": 1.3e+19, "valence_top_at": "Γ", "distance_to_the_next_valence_band_eV": 0.16}, "structure": {"cell": {"a": 9.558, "c": 7.522}, "sites": [["Na", "6c", 0.1354, 0.8646, 0], ["Sr", "6c", 0.4782, 0.5218, 0.3306], ["Ga", "2b", "1/3", "2/3", 0.7042], ["As", "2b", "1/3", "2/3", 0.0473], ["As", "6c", 0.1887, 0.8113, 0.6098]], "relaxed_in": "r²SCAN+rVV10", "starting_structure": "a measured one from the Crystallography Open Database"}, "ground_state": {"method": "r²SCAN+rVV10", "program": "dft", "energy_above_hull_meV_per_atom": 0, "magnetic_order": "none"}, "notes_on_the_results": {"notes": ["The remaining notes are on the crystal's structure and ground state.", "At its size, the gap in r²SCAN+rVV10 is typically 20 to 40% too narrow, by our tests, and can be under half the real one."]}, "run_times": {"this_property": ["r²SCAN+rVV10 single point with band energies, 6 runs (22 atoms, 4×4×4 k-mesh): from 26 s (bands at 20 k-points) to 1.9 min (bands at 320 k-points) on 16 vCPUs (AMD EPYC), summing to 5.7 min.", "BoltzTraP2, band interpolation and Boltzmann transport (22 atoms, 4 bands, 142 irreducible k-points): 4 s on 4 vCPUs (AMD EPYC).", "Together these used 91 vCPU-minutes."]}}